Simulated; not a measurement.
{"formula": "CsCl", "space_group": "Pm-3m", "property": "an insulator's onset of absorption, refractive index and limiting solar efficiency", "method": {"name": "an absorption spectrum, starting from the crystal as relaxed in r²SCAN+rVV10", "program": "dft", "settings": {"gap": "G0W0", "wavelength": 589, "thickness": 500}, "run_in": "r²SCAN+rVV10", "by_quantity": ["optical gap: r²SCAN+rVV10 with independent particles and G₀W₀'s gap, where absorption reaches 1 per μm", "band gap: G₀W₀ from r²SCAN", "birefringence: r²SCAN+rVV10 with independent particles and G₀W₀'s gap, at 589 nm; in size", "birefringence: r²SCAN+rVV10 with independent particles and G₀W₀'s gap, at long wavelengths; in size", "electronic permittivity: r²SCAN+rVV10 with independent particles and G₀W₀'s gap", "refractive index: r²SCAN+rVV10 with independent particles and G₀W₀'s gap, at 589 nm", "refractive index: r²SCAN+rVV10 with independent particles and G₀W₀'s gap, at long wavelengths"], "in_general": "Direct transitions are summed as independent particles, usually on r²SCAN's bands, and all are moved by one shift, to the chosen method's least direct gap. Excitons, local fields, phonons and spin–orbit coupling are left out. Abbe numbers are typically a quarter too high, and absorption near the edge is often only half the measured. The DFT code gives the shifted dielectric function and the gap's transitions, from few k-points, since it interpolates by k·p theory. Our own scripts work out the absorption, indices, Kane energy and a film's limiting efficiency under NREL's ASTM G173 spectrum.", "caveats": ["A shift to G₀W₀'s gap, with no excitons to draw the absorption back down, tends to make the index and its dispersion too low, most where the gap is wide."]}, "notes": ["A shift to G₀W₀'s gap, with no excitons to draw the absorption back down, tends to make the index and its dispersion too low, most where the gap is wide. Our tests of the index and the Abbe number were with HSE06's gap."], "values": {"photon_energy_at_which_absorption_reaches_1_per_μm_in_eV": 8.42, "height_of_the_onset_of_absorption_above_the_band_gap_in_eV": 0.02, "Kane_energy_of_the_transition_across_the_least_direct_gap_in_eV": 1.33, "spread_of_the_onset_of_absorption_between_polarisations_in_eV": 0, "absorption_coefficient_at_589_nm_in_per_μm": 0, "limiting_solar_efficiency_of_a_film_500_nm_thick_in_%": 0, "refractive_index_at_589_nm": 1.63, "refractive_index_at_589_nm_if_that_lies_below_the_direct_gap": 1.63, "long-wave_refractive_index_by_independent_particles": 1.61, "electronic_permittivity_by_independent_particles": 2.61, "birefringence_at_589_nm": 0, "birefringence_at_589_nm_if_that_lies_below_the_direct_gap": 0, "long-wave_birefringence_by_independent_particles": 0, "Abbe_number": 71.4, "band_gap_by_G₀W₀_to_which_the_spectrum_is_moved_in_eV": 8.4}, "structure": {"cell": {"a": 4.085}, "sites": [["Cs", "1a", 0, 0, 0], ["Cl", "1b", 0.5, 0.5, 0.5]], "relaxed_in": "r²SCAN+rVV10", "starting_structure": "a measured one from the Crystallography Open Database"}, "notes_on_the_results": {"notes": ["Optical spectrum by independent particles, in the DFT code with r²SCAN+rVV10, without excitons, local fields, phonons or spin–orbit coupling. Every transition is moved up by 2.59 eV, which makes the least direct gap the same as in G₀W₀ from r²SCAN, 8.40 eV. That is also its band gap.", "The transition across r²SCAN+rVV10's least direct gap, at Γ, is allowed: its Kane energy 2|p|²/m is 1.33 eV, as a mean over polarisations. Both ends of the gap are degenerate there, and the Kane energy is for one state at one end, summed over those at the other. If their numbers differ, that one state is at the end with fewer.", "Averaged over polarisations, absorption reaches 1 per μm (10⁴ cm⁻¹) at 8.42 eV, which is 0.02 eV above the band gap of 8.40 eV, and 10 per μm at 8.93 eV. At 589 nm (2.10 eV) there is none.", "Up to 15 eV, the mean ε₂ has peaks of 5.0 at 10.6 eV and 5.2 at 12.2 eV.", "With the ions held, the mean permittivity is 2.61 in the static limit, for a long-wave index of 1.61. At 589 nm the refractive index is 1.63. The index rises by 0.0088 from 656 to 486 nm, for an Abbe number of 71.4.", "So wide a gap takes little sunlight: a film 500 nm thick would have a limiting efficiency of 0.0%."]}, "run_times": {"this_calculation": ["G₀W₀@r²SCAN quasiparticle energies with their ground state, 5 runs (2 atoms): from 7 s (2×2×2 k-mesh, 163 bands, 100 eV screening cutoff) to 7.4 min (2×2×2 k-mesh, 1,246 bands, 400 eV screening cutoff) on 4 vCPUs (Intel Xeon), summing to 10 min.", "G₀W₀@r²SCAN quasiparticle energies with their ground state (2 atoms, 2×2×2 k-mesh, 2,283 bands, 600 eV screening cutoff): 4.5 min on 16 vCPUs (Intel Xeon).", "r²SCAN+rVV10 single point with band energies (2 atoms, 128 k-points, bands at 10 k-points): 2 s on 4 vCPUs (Intel Xeon).", "r²SCAN+rVV10 single point with independent-particle optics, 2 runs (2 atoms, 256 k-points): 4 s (1 k-point for the optics, 8 empty bands) and 8 s (14 empty bands) on 4 vCPUs (Intel Xeon).", "Together these used 1.9 vCPU-hours."]}}